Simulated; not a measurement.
{"formula": "SnNb2O6", "space_group": "R3m", "property": "Bader charges", "method": {"name": "r²SCAN, with Bader's analysis of the density", "program": "our DFT code", "known_error": "In our tests on over 100 crystals, our DFT code's and VASP's mean charges of an element differed by 0.01 e in the median, and by about 0.3 e at most, in perchlorates, where our DFT code's match a calculation with all the electrons."}, "notes": ["Sites are numbered by element in the order of the structure's list, and are given only where an element's atoms differ by 0.05 e or more.", "A Bader charge is not an oxidation state: in a salt it's usually smaller, and in an alloy it also counts how the atoms share the space.", "Our own script averages the atoms' charges, and gives any maximum of the density on a bond between two like atoms of a non-metal or metalloid to those atoms.", "The values leave out spin–orbit coupling.", "The remaining notes are on the crystal's structure and ground state.", "The gap in r²SCAN is typically 20 to 30% too narrow, by our tests."], "caution": "The crystal's structure or ground state is in some doubt; see the notes after the results.", "structure": {"cell": {"a": 10.583, "c": 11.589}, "sites": [["Sn", "3a", 0, 0, 0], ["Sn", "3a", 0, 0, 0.2716], ["Sn", "3a", 0, 0, 0.6116], ["Nb", "18c", 0.0169, 0.3383, 0.1366], ["O", "9b", 0.0892, 0.9108, 0.1287], ["O", "9b", 0.1554, 0.8446, 0.789], ["O", "9b", 0.1799, 0.8201, 0.5136], ["O", "9b", 0.2339, 0.7661, 0.1764], ["O", "18c", 0.0499, 0.381, 0.9837]], "relaxed_in": "r²SCAN", "starting_structure": "a guess, made by putting other elements into another crystal's structure, and relaxing or resizing it with learned potentials"}, "values": {"mean_charges_e": {"Sn": 1.49, "Nb": 2.87, "O": -1.21}, "charges_of_unlike_sites_e": {"O1": -1.32, "O2": -1.17, "O3": -1.17, "O4": -1.29, "O5": -1.14}, "mean_basin_volumes_Å3": {"Sn": 23.5, "Nb": 9.2, "O": 13.9}}, "ground_state": {"method": "r²SCAN", "program": "our DFT code", "energy_above_hull_meV_per_atom": 30, "magnetic_order": "none"}, "notes_on_the_results": {"notes": ["The remaining notes are on the crystal's structure and ground state.", "The crystal lies 30 meV per atom above another structure of this formula, a measured one (COD 9004194) in space group C2/c."]}, "run_times": {"this_property": ["Our DFT code, r²SCAN single point with Bader charges (27 atoms, 5×5×5 k-mesh): 14 s on 16 vCPUs (AMD EPYC)."]}}